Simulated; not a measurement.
{"material": "amorphous P₀.₇Sc₀.₃O₂.₂ on InGaP₂", "family": "amorphous insulators on silicon, germanium and other cubic channels", "design": {"channel": "InGaP2", "host": "P", "guest": "Sc", "share": 0.3, "nitrogen": 0}, "what": "one cell of amorphous P₀.₇Sc₀.₃O₂.₂", "formula": "Sc10O75P24", "method": "Quenched from the melt with the learned potential PET-MAD, which also gave the vibrations, and relaxed with its cell in r²SCAN (our DFT code). The gap with vibrations is from one snapshot, so its difference from the gap at rest is noisy. A gap is at Γ. It passes over one filled level for every 20 anions, and up to as many empty ones that are spread over fewer than ten atoms. The optical permittivity is from r²SCAN in VASP.", "check_against_measurements": {"summary": "This method failed its check, against internal photoemission from one group on 12 channels and photoemission from seven groups on silicon. Between channels, a change in the insulator's conduction edge over the channel's valence edge was 0.68 eV off (root mean square), where 0.5 was allowed and predicting no change gives 0.70. A change of insulator was 0.69 eV off for electrons, against 0.64, and 0.87 for holes, against 0.92. Without silica, both were about twice as far off as predicting no change. Against internal photoemission, the conduction edges of insulators other than silica lay 0.5 eV too low on silicon, on average, and 0.5 eV too high on germanium. Barriers for holes were 0.7 eV too high on average, and Al₂O₃'s and HfO₂'s on silicon 0.9 to 2.3 eV too high. Nine of the alloy channels weren't compared, SiGe among them. The channel's gap, which the barrier for electrons subtracts, is unchecked, as are the density, the permittivity and the bonds.", "properties": {}}, "caveats": ["By our own rule, a cell is partly crystallised if its cations' strongest Bragg peak is over half a perfect crystal's. Glassy ones have 0.15 to 0.4 of it, and some lie between.", "The hybrid's gaps of these glasses can miss those of real films by about 2 eV either way. Silica's is 9.9 eV against a measured 8.9 (Afanas'ev and Stesmans, 2000)."], "quench_ps": 14.7, "partly_crystallised": false, "density_g_cm3": 2.399, "optical_permittivity_zz": 2.415, "gap_ev": {"r2scan": 5.224, "hse06": 6.665, "dielectric_dependent_pbe0": 9.363, "dielectric_dependent_pbe0_with_vibrations": 9.232}, "cations": {"P": {"anions_around": 4.0, "median_bond_angstrom": 1.528}, "Sc": {"anions_around": 5.7, "median_bond_angstrom": 2.079}}, "largest_force_left_ev_angstrom": 0.019, "structure_from_learned_potential": {"lattice_angstrom": [[11.881, 0.0, 0.0], [0.0, 11.881, 0.0], [0.0, 0.0, 11.881]], "sites_fractional": [["P", 0.1525, 0.9972, 0.7244], ["O", 0.7885, 0.5547, 0.7166], ["O", 0.4239, 0.1027, 0.196], ["P", 0.1217, 0.0184, 0.14], ["O", 0.4599, 0.9734, 0.029], ["O", 0.0932, 0.1508, 0.1183], ["O", 0.0581, 0.35, 0.0877], ["O", 0.985, 0.2568, 0.2632], ["O", 0.0548, 0.9618, 0.7985], ["O", 0.8116, 0.0721, 0.8838], ["O", 0.7325, 0.7056, 0.3728], ["O", 0.7793, 0.2976, 0.3332], ["O", 0.602, 0.3562, 0.1372], ["O", 0.1066, 0.492, 0.2684], ["O", 0.3325, 0.6823, 0.273], ["P", 0.5135, 0.9301, 0.545], ["O", 0.2371, 0.9965, 0.1791], ["O", 0.4218, 0.6577, 0.7326], ["P", 0.8893, 0.6399, 0.6763], ["P", 0.5627, 0.1454, 0.6691], ["O", 0.0582, 0.8228, 0.4491], ["P", 0.1156, 0.2261, 0.7696], ["P", 0.1143, 0.9307, 0.4798], ["O", 0.9661, 0.6295, 0.332], ["O", 0.0237, 0.0305, 0.4747], ["O", 0.0655, 0.3237, 0.7058], ["O", 0.1248, 0.1212, 0.6815], ["O", 0.7088, 0.4924, 0.9716], ["Sc", 0.6371, 0.3648, 0.5012], ["Sc", 0.5657, 0.5313, 0.0949], ["O", 0.2514, 0.5766, 0.0641], ["O", 0.2616, 0.3826, 0.5573], ["O", 0.3945, 0.5444, 0.5649], ["P", 0.6493, 0.6127, 0.3465], ["P", 0.714, 0.0359, 0.811], ["O", 0.4555, 0.8413, 0.8151], ["Sc", 0.7521, 0.8198, 0.627], ["O", 0.467, 0.3632, 0.4876], ["O", 0.3028, 0.4004, 0.9631], ["O", 0.8665, 0.0488, 0.333], ["Sc", 0.8911, 0.7603, 0.3964], ["P", 0.8873, 0.03, 0.4673], ["O", 0.8737, 0.4079, 0.1734], ["O", 0.8997, 0.3904, 0.9662], ["P", 0.3625, 0.5452, 0.6937], ["P", 0.4532, 0.0932, 0.0729], ["Sc", 0.3847, 0.3054, 0.8557], ["Sc", 0.9714, 0.0433, 0.9255], ["O", 0.7301, 0.278, 0.9886], ["P", 0.904, 0.9765, 0.2258], ["O", 0.6117, 0.7448, 0.6997], ["O", 0.6063, 0.0092, 0.8716], ["Sc", 0.4325, 0.0034, 0.8606], ["P", 0.4894, 0.7689, 0.718], ["P", 0.4512, 0.7255, 0.2526], ["O", 0.8519, 0.9083, 0.4954], ["P", 0.6014, 0.28, 0.0383], ["O", 0.2344, 0.2455, 0.8073], ["O", 0.5271, 0.6723, 0.3529], ["O", 0.5843, 0.2029, 0.5612], ["O", 0.4711, 0.177, 0.7525], ["O", 0.3857, 0.1525, 0.9786], ["O", 0.8393, 0.1225, 0.5308], ["O", 0.6483, 0.5202, 0.4357], ["O", 0.4074, 0.4441, 0.7529], ["O", 0.4488, 0.8529, 0.2687], ["O", 0.525, 0.0159, 0.6498], ["O", 0.0854, 0.529, 0.4779], ["O", 0.4496, 0.5566, 0.9646], ["O", 0.3277, 0.4733, 0.3774], ["O", 0.2678, 0.9907, 0.7759], ["Sc", 0.3575, 0.9841, 0.306], ["O", 0.148, 0.926, 0.6116], ["O", 0.6279, 0.8879, 0.5173], ["O", 0.7765, 0.3677, 0.8048], ["O", 0.8556, 0.6781, 0.5559], ["O", 0.4041, 0.4648, 0.1408], ["O", 0.4446, 0.9869, 0.4577], ["O", 0.0872, 0.9675, 0.0303], ["O", 0.2021, 0.2888, 0.2389], ["O", 0.8752, 0.0289, 0.1161], ["O", 0.7529, 0.9467, 0.7294], ["O", 0.6227, 0.4287, 0.6677], ["O", 0.0404, 0.9865, 0.2392], ["O", 0.6799, 0.1423, 0.7327], ["O", 0.2168, 0.9652, 0.4155], ["O", 0.2376, 0.5638, 0.7078], ["P", 0.8846, 0.3444, 0.2915], ["P", 0.7477, 0.4332, 0.6878], ["O", 0.5347, 0.3198, 0.9388], ["O", 0.9893, 0.558, 0.0639], ["O", 0.0387, 0.1843, 0.8649], ["O", 0.6653, 0.5621, 0.2307], ["P", 0.0954, 0.2658, 0.1847], ["O", 0.9963, 0.5749, 0.6875], ["P", 0.3601, 0.4315, 0.4913], ["P", 0.9604, 0.4412, 0.0752], ["Sc", 0.2704, 0.5322, 0.2325], ["P", 0.771, 0.3917, 0.9336], ["O", 0.8767, 0.8563, 0.2509], ["O", 0.4426, 0.8313, 0.6051], ["O", 0.8663, 0.7437, 0.7453], ["O", 0.8042, 0.3786, 0.5897], ["P", 0.3487, 0.5038, 0.024], ["O", 0.9368, 0.4278, 0.3767], ["O", 0.5788, 0.1535, 0.067], ["Sc", 0.1224, 0.4668, 0.6299], ["P", 0.0317, 0.5268, 0.3639], ["O", 0.5048, 0.6889, 0.1439]]}, "structure_after_r2scan": {"lattice_angstrom": [[11.581, 0.15, 0.297], [0.15, 12.14, 0.337], [0.297, 0.337, 11.799]], "sites_fractional": [["P", 0.1502, 0.007, 0.7255], ["O", 0.7636, 0.5485, 0.6997], ["O", 0.4399, 0.1036, 0.1998], ["P", 0.1295, 0.0272, 0.1369], ["O", 0.4661, 0.977, 0.0359], ["O", 0.0729, 0.1494, 0.1512], ["O", 0.0649, 0.3455, 0.1016], ["O", 0.9788, 0.2738, 0.2914], ["O", 0.0464, 0.9674, 0.798], ["O", 0.8009, 0.0706, 0.8747], ["O", 0.7505, 0.6884, 0.3575], ["O", 0.7636, 0.3151, 0.3489], ["O", 0.5909, 0.3511, 0.113], ["O", 0.1166, 0.4818, 0.2729], ["O", 0.3453, 0.707, 0.2534], ["P", 0.5055, 0.9296, 0.5485], ["O", 0.2473, 0.0109, 0.1763], ["O", 0.4085, 0.6611, 0.7422], ["P", 0.8707, 0.632, 0.6805], ["P", 0.5498, 0.1423, 0.6635], ["O", 0.0601, 0.8261, 0.47], ["P", 0.1104, 0.2288, 0.7811], ["P", 0.1123, 0.9352, 0.4816], ["O", 0.0099, 0.6437, 0.3453], ["O", 0.0149, 0.0307, 0.4654], ["O", 0.0605, 0.3278, 0.7162], ["O", 0.1272, 0.1338, 0.6893], ["O", 0.7245, 0.4875, 0.9623], ["Sc", 0.6392, 0.3602, 0.4941], ["Sc", 0.5834, 0.5319, 0.0946], ["O", 0.2561, 0.5695, 0.0616], ["O", 0.2685, 0.3956, 0.5674], ["O", 0.408, 0.5482, 0.5765], ["P", 0.6586, 0.6042, 0.3463], ["P", 0.7119, 0.0323, 0.7985], ["O", 0.4322, 0.838, 0.8305], ["Sc", 0.746, 0.8213, 0.6327], ["O", 0.4688, 0.3843, 0.4654], ["O", 0.3285, 0.3847, 0.9992], ["O", 0.8699, 0.0412, 0.3117], ["Sc", 0.8975, 0.7568, 0.3991], ["P", 0.877, 0.0248, 0.4499], ["O", 0.8598, 0.3855, 0.1609], ["O", 0.9211, 0.3889, 0.9579], ["P", 0.3544, 0.552, 0.7015], ["P", 0.4636, 0.0942, 0.0738], ["Sc", 0.3838, 0.3028, 0.8658], ["Sc", 0.9608, 0.04, 0.93], ["O", 0.7479, 0.277, 0.984], ["P", 0.9083, 0.961, 0.214], ["O", 0.6008, 0.7528, 0.7155], ["O", 0.6006, 0.9945, 0.8572], ["Sc", 0.4249, 0.0014, 0.8673], ["P", 0.4733, 0.7723, 0.7327], ["P", 0.473, 0.7355, 0.2409], ["O", 0.8445, 0.9051, 0.4825], ["P", 0.6094, 0.2759, 0.0185], ["O", 0.2267, 0.2492, 0.8252], ["O", 0.5363, 0.6713, 0.3458], ["O", 0.5637, 0.2072, 0.5546], ["O", 0.457, 0.1673, 0.7544], ["O", 0.3892, 0.1553, 0.9844], ["O", 0.8147, 0.115, 0.5026], ["O", 0.652, 0.5224, 0.448], ["O", 0.3907, 0.4525, 0.7718], ["O", 0.4778, 0.8586, 0.2603], ["O", 0.5179, 0.0159, 0.6449], ["O", 0.0552, 0.484, 0.4823], ["O", 0.4657, 0.5442, 0.9699], ["O", 0.3162, 0.5182, 0.3945], ["O", 0.2654, 0.9944, 0.7773], ["Sc", 0.367, 0.9797, 0.3014], ["O", 0.1513, 0.948, 0.6094], ["O", 0.6217, 0.8812, 0.5196], ["O", 0.7993, 0.368, 0.7962], ["O", 0.8525, 0.686, 0.5599], ["O", 0.4125, 0.4826, 0.1634], ["O", 0.4387, 0.9846, 0.4567], ["O", 0.1104, 0.0026, 0.0173], ["O", 0.2024, 0.2677, 0.2583], ["O", 0.8804, 0.0114, 0.1], ["O", 0.7658, 0.9507, 0.718], ["O", 0.6224, 0.4004, 0.6707], ["O", 0.0469, 0.9571, 0.2219], ["O", 0.6721, 0.1373, 0.7182], ["O", 0.2148, 0.9649, 0.4053], ["O", 0.2256, 0.5731, 0.7011], ["P", 0.8703, 0.3578, 0.293], ["P", 0.7482, 0.4233, 0.679], ["O", 0.5542, 0.3065, 0.9089], ["O", 0.9841, 0.5471, 0.074], ["O", 0.0245, 0.1834, 0.8735], ["O", 0.6731, 0.5434, 0.2368], ["P", 0.0928, 0.2617, 0.2068], ["O", 0.9797, 0.5661, 0.6949], ["P", 0.3633, 0.4536, 0.4947], ["P", 0.9627, 0.431, 0.0745], ["Sc", 0.2718, 0.5625, 0.2365], ["P", 0.7902, 0.389, 0.9247], ["O", 0.8729, 0.847, 0.2481], ["O", 0.429, 0.8377, 0.6179], ["O", 0.8398, 0.7248, 0.7562], ["O", 0.8142, 0.3802, 0.5789], ["P", 0.3623, 0.496, 0.0393], ["O", 0.9085, 0.4651, 0.3421], ["O", 0.5914, 0.1506, 0.0544], ["Sc", 0.1161, 0.4663, 0.6353], ["P", 0.032, 0.5217, 0.3627], ["O", 0.5341, 0.6957, 0.1343]]}, "run_times": ["r²SCAN and HSE06 on the channel's crystal in our DFT code (8 atoms): 85 s on 16 vCPUs (Intel Xeon).", "melt, quench and vibrations of the glass with PET-MAD, 6 runs (109 atoms): 4,209 to 4,578 s each on 4 vCPUs (AMD EPYC).", "r²SCAN relaxation of the glass in our DFT code, 5 runs (109 atoms): 296 to 672 s each on 16 vCPUs (AMD EPYC, Intel Xeon).", "levels of the glass in our DFT code, once with HSE06 and twice with dielectric-dependent PBE0, 5 runs (109 atoms): 243 to 1,082 s each on 16 vCPUs (AMD EPYC, Intel Xeon).", "r²SCAN relaxation of the glass in our DFT code, with no result: 1,463 s on 16 vCPUs (AMD EPYC).", "melt and quench of the insulator on the channel with PET-MAD, 10 runs (241 atoms): 596 to 1,929 s each on 16 vCPUs (AMD EPYC, Intel Xeon).", "r²SCAN relaxation of the stack in our DFT code, 10 runs (241 atoms): 259 to 585 s each on 16 vCPUs (AMD EPYC, Intel Xeon)."]}